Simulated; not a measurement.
{"formula": "ZnF2", "space_group": "Pbcn", "property": "Raman spectrum", "method": {"name": "harmonic modes at Γ, from force constants, Born charges and Raman tensors by perturbation theory in r²SCAN, with Placzek's formula for a powder's areas at 532 nm and 300 K, off resonance", "program": "The DFT code, with our own scripts for the modes, their symmetries and their areas", "known_error": "In our tests on 40 insulators, half of 110 measured Raman lines were met within 1.4%, and nine in ten within 7%; the line of largest area was the one that is measured strongest in 8 of 10 crystals (whose spectra we took from memory), and no efficiency was set against a measured one."}, "notes": ["Strongest means of largest area. Widths aren't calculated, and a narrow line may stand taller.", "Only a few kinds of bond are examined in naming a mode's motion, so it may also stretch others.", "The remaining notes are on the crystal's structure and ground state.", "The gap of a halide in r²SCAN is typically 25 to 35% too narrow, by our tests."], "caution": "Some of these results are doubtful; see the notes after them.", "structure": {"cell": {"a": 4.675, "b": 5.659, "c": 5.138}, "sites": [["Zn", "4c", 0, 0.162, 0.25], ["F", "8d", 0.2315, 0.1121, 0.5804]], "relaxed_in": "r²SCAN", "starting_structure": "a calculated one from the Materials Project"}, "values": {"lines_allowed_by_symmetry": 18, "strongest_line_cm-1": 239, "strongest_line_percent_of_area": 26, "strongest_line_efficiency_1e-9_per_cm_per_sr": 5.0, "total_efficiency_1e-9_per_cm_per_sr": 19, "lines": [{"frequency_cm-1": 115, "symmetry": "Ag", "area_percent_of_strongest": 23, "kinetic_energy_and_motion": "Zn 83%, F 17%"}, {"frequency_cm-1": 121, "symmetry": "B3g", "area_percent_of_strongest": "<1", "kinetic_energy_and_motion": "F 56%, Zn 44%"}, {"frequency_cm-1": 133, "symmetry": "B3g", "area_percent_of_strongest": "<1", "kinetic_energy_and_motion": "Zn 55%, F 45%"}, {"frequency_cm-1": 141, "symmetry": "B1g", "area_percent_of_strongest": "<1", "kinetic_energy_and_motion": "Zn 91%"}, {"frequency_cm-1": 167, "symmetry": "B1g", "area_percent_of_strongest": "<1", "kinetic_energy_and_motion": "Zn 87%"}, {"frequency_cm-1": 194, "symmetry": "Ag", "area_percent_of_strongest": 69, "kinetic_energy_and_motion": "F 93%"}, {"frequency_cm-1": 206, "symmetry": "B1g", "area_percent_of_strongest": 18, "kinetic_energy_and_motion": "F 100%"}, {"frequency_cm-1": 215, "symmetry": "B2g", "area_percent_of_strongest": 13, "kinetic_energy_and_motion": "Zn 63%, F 37%"}, {"frequency_cm-1": 239, "symmetry": "Ag", "area_percent_of_strongest": 100, "kinetic_energy_and_motion": "F 98%; stretches Zn–F"}, {"frequency_cm-1": 271, "symmetry": "B2g", "area_percent_of_strongest": 28, "kinetic_energy_and_motion": "F 80%, Zn 20%"}, {"frequency_cm-1": 279, "symmetry": "B3g", "area_percent_of_strongest": 57, "kinetic_energy_and_motion": "F 97%; stretches Zn–F"}, {"frequency_cm-1": 288, "symmetry": "B3g", "area_percent_of_strongest": "<1", "kinetic_energy_and_motion": "Zn 91%"}, {"frequency_cm-1": 307, "symmetry": "B2g", "area_percent_of_strongest": 20, "kinetic_energy_and_motion": "F 85%"}, {"frequency_cm-1": 316, "symmetry": "B1g", "area_percent_of_strongest": 21, "kinetic_energy_and_motion": "F 86%; stretches Zn–F"}, {"frequency_cm-1": 416, "symmetry": "B3g", "area_percent_of_strongest": 4, "kinetic_energy_and_motion": "F 92%; stretches Zn–F"}, {"frequency_cm-1": 423, "symmetry": "Ag", "area_percent_of_strongest": 23, "kinetic_energy_and_motion": "F 92%; stretches Zn–F"}, {"frequency_cm-1": 458, "symmetry": "B1g", "area_percent_of_strongest": 3, "kinetic_energy_and_motion": "F 92%; stretches Zn–F"}, {"frequency_cm-1": 512, "symmetry": "B2g", "area_percent_of_strongest": "<1", "kinetic_energy_and_motion": "F 98%; stretches Zn–F"}], "optical_modes_by_where_symmetry_allows_them": {"Raman": "4Ag + 5B1g + 4B2g + 5B3g", "infrared": "4B1u + 3B2u + 4B3u", "neither Raman nor infrared": "4Au"}, "mean_electronic_permittivity": 2.44}, "ground_state": {"method": "r²SCAN", "program": "dft", "energy_above_hull_meV_per_atom": 0, "magnetic_order": "none"}, "notes_on_the_results": {"notes": ["The line at 194 cm⁻¹ is 69% as strong as the strongest, so the calculation's error could make them change places.", "In the vibration at 239 cm⁻¹, with the largest move of an atom taken as 0.1 Å, the first-order changes of length include −0.07 to +0.08 Å for Zn–F (1.99 to 2.08 Å long, and changing most at 2.03).", "A separate calculation of its harmonic spectrum, by frozen waves, found no imaginary mode at its own wavevectors."]}, "run_times": {"this_property": ["r²SCAN DFPT Γ-point phonons, permittivity and Born charges with their ground state (12 atoms, 72 k-points, further k-points of its own for the field's response): 21 s on 16 vCPUs (AMD EPYC).", "r²SCAN DFPT Raman tensors and χ⁽²⁾ with their ground state (12 atoms, 36 k-points, 100-point k-mesh for the density and further k-points of its own for the field's response): 62 s on 16 vCPUs (Intel Xeon).", "Together these used 22 vCPU-minutes."]}}